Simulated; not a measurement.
{"title": "Selective deposition: binding and first reactions of SiMe₃(NMe₂) [(dimethylamino)trimethylsilane] on TiN(111), with a full layer of F in the places of the next N", "notation": "A star marks what is bound to the surface. Me is methyl and NMe₂ is dimethylamido.", "series": [{"series": "Selective deposition: SiMe₃(NMe₂) [(dimethylamino)trimethylsilane] on each surface", "what_changes": "the surface"}, {"series": "Selective deposition: each inhibitor on TiN(111), with a full layer of F in the places of the next N", "what_changes": "the inhibitor"}], "method": {"slab": "The slab was cut from the bulk crystal, with 7 atomic layers, of which 4 are Ti. The lowest 3 are held at the bulk's places. A held layer of O covers its back. For this record DFT relaxed all but the 48 held atoms of the slab's 108 (Ti₄₈N₃₆O₁₂F₁₂), in a periodic cell of 10.35 by 10.35 Å at 120° (0.93 nm²) that is 30 Å high.", "dft": "Plane-wave PAW DFT, with a cutoff of 570 eV (around which the plane waves fade out), a 3×3 mesh of k-points shifted from Γ by 0.5 and 0.5 of a step, Gaussian smearing of 0.2 eV and a dipole correction. Each gas is one molecule in a box, at the same cutoff. Structures were converged on r²SCAN+rVV10's own forces, to 0.03 eV/Å unless a doubt says otherwise, by our optimiser, in which a learned potential only chooses the next point. Each energy is then a single point with a search for lower electronic states, magnetic ones included. The values in optB88-vdW, rev-vdW-DF2 and RPBE are such single points on r²SCAN+rVV10's structures, and not those methods' own minima or saddles. RPBE has no dispersion term, so can put a state that dispersion binds, as it does a large adsorbed molecule, far too high.", "search_for_poses": "Poses of the whole molecule were proposed by the learned potential PET-MAD-S 1.6.0 and another learned potential, from 240 starts and by brief heating. DFT relaxed 6 of the lowest. The bound state is the lowest that stayed whole, of those and of the reactions' own starts, and a lower one may exist.", "search_for_reactions": "The sorts of reaction were chosen by rule, from the molecule's groups and the face's sites. Each was searched with the potential PET-MAD (PET-MAD-S 1.6, learned from r²SCAN without spin), with D3(BJ) added, from many docked starts at a few sites of each kind and from the lowest poses, by climbing from half-made bonds and by driving them. DFT followed the likeliest paths of the likeliest sorts, going by their tops and by how firmly their products are held. A product is its own path's, where one was joined, and a lower one may lie at another site. A saddle has a negative curvature in DFT, and was followed down on both sides. No barrier was searched for between the gas, the bound state and a path's own start. A lower path, or another reaction altogether, may exist.", "warnings": "The optimiser's points go through the program's interface for dynamics, which can warn of a trajectory's energy whenever the search jumps to an unrelated structure. A real change of electronic state at a given structure shows against its single point, and is then listed as a doubt.", "states": "All of these are r²SCAN+rVV10's, unless a key names another method. An atom's number is its place in the cell, and a bonded neighbour is any atom within about 1.3 times the sum of the covalent radii, which at a saddle can be a mere contact. An imaginary wavenumber is from DFT's curvature along a direction that the optimiser's model gave, so its size is a lower limit. Atoms' moments are Hirshfeld's. Where a molecule has no bound empty level, its LUMO is a state of its box. The dipole is the whole cell's, and is positive where its positive end is on top. Lists of vibrations hold the other atoms still, and so can give a smaller imaginary one. Positions are those of the molecule and the atoms that hold it, with the vacuum along +z."}, "known_errors": ["This method's transition states missed our check against measurements: r²SCAN+rVV10 put 18 of 19, mostly of small molecules on silicon and metals, lower against the gas than experiments do, and was off by 0.38 eV on average (76% of their mean size, or 3.7 decades in a rate at 250 °C), and rev-vdW-DF2 by 0.30 eV (59%). A second check judged r²SCAN+rVV10's mean errors by pass marks that we fixed beforehand. Its measurements are mostly of small molecules, and its desorptions mostly of weakly bound ones, near 200 K. The 55 free-energy barriers to desorption from metals were 22% off, mostly too high, which passes, but is no better than guessing one value for all (rev-vdW-DF2 was 30% off, mostly too low, and misses). Without Au and Ag r²SCAN+rVV10's error is 32%, which would miss. The 31 on bare oxides and graphite were 18% off, which passes (rev-vdW-DF2 was 29% off, and misses). The 20 prefactors of desorption were 1.5 decades off, mostly too high, which only just passes, but is no better than guessing one value for all. The 16 free-energy barriers to a first reaction on metals were 26% off, mostly too low, which misses (rev-vdW-DF2 was 26% off, mostly too low, and misses). The 14 free-energy barriers to a layer's decomposition on metals were 51% off, mostly too high, which misses, and is no better than guessing one value for all (rev-vdW-DF2 was 50% off, and misses). The worst was four times too high, in a perfect layer that left its fragments no free site, and 3 more layers gave no value. The 10 chances that a precursor reacts at a collision were 4.2 decades off, too high in 8, which misses, and is no better than guessing one value for all (rev-vdW-DF2 was 4.0 decades off, too high in 8, and misses). About half of those references are our estimates from the dose that saturates a face, whereas the calculation is for its best site. The 12 chances that H₂ or CH₄ reacts at a collision with a metal were 1.6 decades off, too high in 12, which passes (rev-vdW-DF2 was 1.0 decades off, too high in 10, and passes). The 43 full layers' densities were 27% off, which misses. On metals the outcome was right for 42 of 43 molecules that react on heating, and 18 of 27 that leave whole, which misses. Another 5 of its slowest cases hadn't ended. No rate was checked for a precursor of Mo, Ru or Hf, on a native oxide, or for any precursor on a layer.", "In r²SCAN+rVV10, 39 bound states moved by 0.02 eV on average (1% of the binding), and by 0.2 eV at most. The tops of 34 fastest reactions moved by 0.11 eV (11% of the barrier): four were lower by 0.1 to 0.5 eV, and three were higher, the worst by 0.8 and 1.2 eV. Once a slower reaction's top fell by 0.5 eV, which made it the fastest. Both searches share their potentials and their rules for sites, so they can miss the same path.", "Outside the rates, energies are electronic ones, extrapolated to no smearing, with no zero-point, thermal or entropy terms and no spin–orbit coupling. They hold for this slab and coverage, and the slab's size wasn't varied for this case.", "The face is one ideal slab, without steps, defects or impurities other than any that its description names, and it carries one such molecule in each cell.", "These are calculated steps on ideal slabs, and no forecast of whether or where a film grows, even where the methods agree. A rule that we built on such steps called 22 of 50 published cases of selective deposition rightly (44%), where always saying “no selectivity” gets 25."], "doubts": ["The full, ordered layer is an idealised ending."], "binding": {"value": {"quantity": "adsorption energy, which is negative where it binds. With its sign turned it's the barrier to desorption, if none lies in the way of adsorption", "eV": {"r²SCAN+rVV10": -0.51, "optB88-vdW": -0.65, "rev-vdW-DF2": -0.42, "RPBE": 0.34}, "agreement": "The slab's 3 methods with dispersion agree on the sign, and span 0.23 eV, or 45% of r²SCAN+rVV10's value. RPBE, without dispersion, has the opposite sign to r²SCAN+rVV10."}, "relaxed_poses_above_the_lowest_in_r²SCAN+rVV10_eV": "0.00, 0.00, 0.00, 0.00, 0.00, 0.01. These are the relaxations' own energies, before any search for a lower magnetic state.", "held_by": "no bond or hydrogen bond, going by distances", "shortest_distances_Å": {"its H to the face's F": 2.5}, "states": {"the surface alone": {"bonded_neighbours_Å": {"F93": "Ti84 2.13, Ti80 2.13, Ti81 2.13"}, "bader_charges_e": {"F93": -0.79}, "work_function_eV": 4.31, "dipole_e_Å": 0.85}, "the free molecule": {"bonded_neighbours_Å": {"Si109": "N123 1.73, C110 1.87, C114 1.87, C118 1.88", "H125": "C122 1.09", "H129": "C124 1.10"}, "bader_charges_e": {"Si109": 3.02, "H125": -0.01, "H129": -0.03}, "homo_lumo_gap_eV": {"r²SCAN+rVV10": 4.76}}, "the bound molecule": {"bonded_neighbours_Å": {"F93": "Ti81 2.13, Ti84 2.13, Ti80 2.13", "Si109": "N123 1.74, C118 1.87, C114 1.87, C110 1.88", "H125": "C122 1.10", "H129": "C124 1.10"}, "bader_charges_e": {"F93": -0.8, "Si109": 3.01, "H125": -0.01, "H129": -0.01, "sum over the atoms from the gas": 0.04}, "work_function_eV": 4.18, "dipole_e_Å": 0.92}}, "vibrations": {"method": "r²SCAN+rVV10, harmonic, with imaginary wavenumbers written as negative", "moving_atoms": "C5H15NSi", "zero_point_energy_less_the_reactants_eV": 0.02, "wavenumbers_per_cm": [3129, 3128, 3096, 3095, 3091, 3090, 3085, 3085, 3025, 3024, 3019, 3015, 3010, 2917, 2913, 1516, 1497, 1481, 1471, 1467, 1456, 1454, 1449, 1446, 1443, 1439, 1426, 1286, 1270, 1263, 1263, 1179, 1162, 1113, 1077, 984, 860, 847, 846, 763, 746, 687, 681, 671, 660, 587, 379, 332, 325, 243, 238, 230, 210, 195, 192, 158, 149, 131, 111, 86, 60, 53, 47, 30, 19, 13]}, "positions_Å": "Ti80 -4.30 1.49 14.17; Ti81 -6.92 2.98 14.16; Ti84 -4.30 4.48 14.17; F93 -5.18 2.99 15.40; Si109 -1.80 2.99 18.99; C110 -1.94 2.99 20.86; H111 -2.48 2.11 21.22; H112 -0.96 2.99 21.33; H113 -2.48 3.87 21.22; C114 -0.87 1.45 18.46; H115 0.16 1.51 18.80; H116 -0.86 1.34 17.38; H117 -1.30 0.54 18.89; C118 -0.87 4.52 18.46; H119 -0.86 4.63 17.37; H120 0.17 4.46 18.79; H121 -1.29 5.43 18.89; C122 -4.17 4.19 18.33; N123 -3.36 2.99 18.22; C124 -4.17 1.79 18.34; H125 -4.97 4.18 17.59; H126 -3.56 5.08 18.15; H127 -4.65 4.30 19.32; H128 -3.57 0.90 18.15; H129 -4.98 1.81 17.59; H130 -4.65 1.68 19.32"}, "reactions": [{"sort": "a swap of its NMe₂ for the face's F", "equation": "F* + SiMe₃(NMe₂) → NMe₂* + SiMe₃F", "outcome": "DFT joined no sound path from the reactants to the product. A further search near the proposed top found a saddle.", "doubts": ["Some of these results are doubtful; see the notes after them."], "values": [{"quantity": "barrier, from the bound molecule to the highest saddle", "eV": {"r²SCAN+rVV10": 2.8, "optB88-vdW": 3.03, "rev-vdW-DF2": 3.07, "RPBE": 4.03}, "agreement": "The slab's 3 methods with dispersion span 0.27 eV, or 10% of r²SCAN+rVV10's value."}, {"quantity": "energy of the highest saddle, from the reactants apart", "eV": {"r²SCAN+rVV10": 2.29, "optB88-vdW": 2.38, "rev-vdW-DF2": 2.65, "RPBE": 4.37}, "agreement": "The slab's 3 methods with dispersion agree on the sign, and span 0.36 eV, or 16% of r²SCAN+rVV10's value. RPBE, without dispersion, has the same sign as r²SCAN+rVV10."}, {"quantity": "reaction energy with the by-product in the gas, from the reactants apart", "eV": {"r²SCAN+rVV10": 0.67, "optB88-vdW": 0.72, "rev-vdW-DF2": 0.79, "RPBE": 1.29}, "agreement": "The slab's 3 methods with dispersion agree on the sign, and span 0.12 eV, or 18% of r²SCAN+rVV10's value. RPBE, without dispersion, has the same sign as r²SCAN+rVV10."}], "notes": ["In optB88-vdW the atoms' moments differ much from r²SCAN+rVV10's in the saddle.", "In rev-vdW-DF2 the atoms' moments differ much from r²SCAN+rVV10's in the saddle.", "In RPBE the atoms' moments differ much from r²SCAN+rVV10's in the saddle."], "states": [{"state": "the saddle", "lengths_Å": {"Si109–F94": 1.73, "N123–Ti73": 2.29, "Si109–N123": 2.4, "F94–Ti73": 3.23, "F94–Ti82": 2.1, "F94–Ti84": 3.37}, "imaginary_wavenumber_per_cm": 125, "bonded_neighbours_Å": {"Ti73": "N70 2.14, N72 2.15, N61 2.28, N123 2.29, F95 2.14, F85 2.15", "Ti82": "N69 2.06, N70 2.06, N66 2.17, F94 2.10, F91 2.19, F90 2.22", "Ti84": "N72 2.03, N69 2.03, N68 2.07, F93 2.13, F96 2.15", "F94": "Si109 1.73, Ti82 2.10", "Si109": "F94 1.73, C114 1.88, C118 1.88, C110 1.90", "N123": "C122 1.46, C124 1.47, Ti73 2.29"}, "bader_charges_e": {"Ti73": 1.62, "Ti82": 1.64, "Ti84": 1.61, "F94": -0.87, "Si109": 2.98, "N123": -1.16}, "moments_muB": {"cell": 0.88, "Ti73": 0.44, "Ti82": 0.31, "Ti84": 0.15, "F94": 0.01, "Si109": 0.0, "N123": 0.0}, "work_function_eV": 4.13, "dipole_e_Å": 0.94}, {"state": "the surface after the step", "is": "a minimum", "lengths_Å": {"N123–Ti75": 2.19}, "bonded_neighbours_Å": {"Ti74": "N71 2.03, N62 2.04, N61 2.08, H125 2.08, F95 2.19, F86 2.20", "Ti75": "N63 2.05, N71 2.06, N123 2.19, N68 2.22, F92 2.15, F96 2.15", "Ti78": "N63 2.05, N62 2.06, N123 2.19, N66 2.22, F90 2.15, F88 2.15", "N123": "C122 1.47, C124 1.49, Ti78 2.19, Ti75 2.19"}, "bader_charges_e": {"Ti74": 1.59, "Ti75": 1.7, "Ti78": 1.7, "N123": -1.23}, "work_function_eV": 3.68, "dipole_e_Å": 1.17, "other_bonds_since_the_reactants": "Ti74–H125 and Ti78–N123 formed"}], "vibrations_at_its_top": {"method": "r²SCAN+rVV10, harmonic, with imaginary wavenumbers written as negative", "moving_atoms": "C5H15F3NSi", "zero_point_energy_less_the_reactants_eV": 0.12, "wavenumbers_per_cm": [3180, 3140, 3130, 3116, 3099, 3097, 3080, 3072, 3054, 3026, 3018, 3016, 3009, 2995, 2977, 1529, 1502, 1495, 1480, 1470, 1462, 1456, 1453, 1450, 1444, 1440, 1420, 1280, 1270, 1264, 1214, 1146, 1122, 1097, 1038, 909, 859, 854, 842, 793, 756, 706, 679, 669, 635, 534, 512, 446, 438, 426, 389, 379, 342, 330, 319, 309, 300, 298, 289, 282, 278, 267, 255, 241, 214, 209, 189, 168, 150, 123, 118, 100, 87, 49, -119]}, "positions_Å": {"the saddle": "N61 6.87 8.91 13.13; N66 1.77 5.97 13.11; N68 6.89 3.01 13.07; N69 4.30 4.49 13.12; N70 4.34 7.45 13.17; N72 6.88 6.00 13.15; Ti73 5.97 7.36 14.54; Ti74 6.08 10.48 14.12; Ti75 8.63 2.95 14.11; Ti78 0.81 4.49 14.13; Ti82 3.55 5.96 14.36; Ti84 6.02 4.51 14.21; F85 7.97 7.49 15.32; F87 5.16 11.94 15.37; F90 2.44 4.30 15.34; F91 2.47 7.57 15.36; F93 5.17 2.97 15.41; F94 3.86 5.81 16.43; F95 5.09 9.14 15.34; F96 7.84 4.39 15.35; Si109 3.73 6.79 17.85; C110 1.96 6.17 18.15; H111 1.27 6.46 17.36; H112 1.92 5.08 18.24; H113 1.57 6.59 19.08; C114 4.53 6.10 19.40; H115 4.71 5.03 19.31; H116 3.79 6.24 20.18; H117 5.45 6.57 19.73; C118 3.44 8.65 17.93; H119 3.40 8.87 19.01; H120 2.45 8.89 17.53; H121 4.17 9.31 17.49; C122 6.58 5.93 17.24; N123 5.87 7.13 16.82; C124 6.54 8.23 17.54; H125 6.09 5.02 16.87; H126 6.63 5.84 18.33; H127 7.63 5.92 16.91; H128 6.21 9.21 17.20; H129 7.63 8.18 17.45; H130 6.31 8.17 18.61", "the surface after the step": "N61 6.88 8.98 13.09; N66 1.71 5.95 13.11; N68 6.93 2.99 13.11; N69 4.29 4.47 13.04; N70 4.31 7.47 13.08; N72 6.90 5.95 13.04; Ti73 6.07 7.43 14.14; Ti74 6.00 10.50 14.21; Ti75 8.78 2.99 14.33; Ti78 0.78 4.35 14.33; Ti82 3.45 5.97 14.15; Ti84 5.98 4.48 14.13; F85 7.75 7.48 15.46; F90 2.62 4.49 15.44; F91 2.58 7.46 15.41; F93 5.18 2.98 15.42; F94 5.17 5.97 15.41; F95 5.16 8.85 15.38; F96 7.64 4.51 15.33; C122 10.68 2.40 16.83; N123 10.07 3.47 16.04; C124 9.56 4.35 17.13; H125 11.16 1.59 16.28; H126 9.93 1.90 17.45; H127 11.47 2.80 17.48; H128 10.39 4.67 17.75; H129 8.86 3.78 17.75; H130 9.04 5.24 16.79"}, "notes_on_the_results": {"doubts": ["Its saddle is that of one stage of the reaction, and wasn't joined to the reactants and the product, so a higher one may lie on the way.", "The single point of the saddle has a force of 0.21 eV/Å, where the run that made its structure had 0.02. That run had no spin, and the single point has moments."]}}], "rates": {"about": "Rates are by transition-state theory, from each named method's energies on r²SCAN+rVV10's structures, with a value for each temperature. The spread is the range of the methods' logarithms. rev-vdW-DF2 and optB88-vdW are close kin, so their agreement shows little. Gases are ideal, with their translation, rigid rotation, symmetry number and spin. Calculated vibrations are r²SCAN+rVV10's harmonic ones, of the whole molecule and of the surface's light atoms that it engages. A small imaginary one counts as real, and any under 50 cm⁻¹ is raised to that. Every site is taken to cover 0.2 nm², to match the calculated one, to ignore its neighbours and to trap each molecule that strikes it while it's empty. Desorption follows from that by detailed balance. “At once” marks a constant over kT/h, about 10¹³ s⁻¹, where this theory fails and no spread is given. A reaction's rate is how fast an unreacted site is converted for good, if that were its only reaction. A product can fall back until its by-product leaves, or until a further step uses it up, which is assumed to take a second. Only the time that a site spends unreacted is counted, so a rate can exceed that step's. The rate includes the wait for a molecule, so it can't exceed the collisions, and methods that all reach that limit may still differ on the barrier. Tunnelling, other conformers and a weakly bound molecule's free gliding are left out, so the spread isn't the whole error. These are single steps on an ideal face, and not rates of growth.", "celsius": [150, 250, 350, 450], "gas_pressure_Pa": 10, "log10_collisions_with_a_site_per_second": [4.4, 4.3, 4.3, 4.3], "the_whole_molecule": {"vibrations": "calculated", "entropy_of_adsorption_J_per_mol_K_at_250_C_and_1_bar": -165, "desorption": {"log10_prefactor_per_second_at_250_C": 16.7, "arrhenius_activation_energy_eV_at_250_C": {"r²SCAN+rVV10": 0.4, "optB88-vdW": 0.54}, "log10_rate_constant_per_second": {"r²SCAN+rVV10": [11.9, 12.9, "at once", "at once"], "rev-vdW-DF2": ["at once", "at once", "at once", "at once"], "optB88-vdW": [10.3, 11.6, 12.4, 12.9]}}, "log10_share_of_sites_taken_if_it_did_not_react": {"r²SCAN+rVV10": [-7.5, -8.5, -9.2, -9.6], "rev-vdW-DF2": [-8.6, -9.4, -9.9, -10.3], "optB88-vdW": [-5.9, -7.2, -8.1, -8.7], "spread": [2.7, 2.2, 1.8, 1.6]}}, "reactions": [{"equation": "F* + SiMe₃(NMe₂) → NMe₂* + SiMe₃F", "vibrations": "calculated", "over_its_transition_state_from_the_bound_molecule": {"log10_prefactor_per_second_at_250_C": 8.8, "arrhenius_activation_energy_eV_at_250_C": {"r²SCAN+rVV10": 2.83, "rev-vdW-DF2": 3.1, "optB88-vdW": 3.06}, "log10_rate_constant_per_second": {"r²SCAN+rVV10": [-24.9, -18.4, -14.1, -10.9], "rev-vdW-DF2": [-28.1, -21.1, -16.3, -12.8], "optB88-vdW": [-27.6, -20.6, -15.9, -12.5], "spread": [3.2, 2.7, 2.2, 1.9]}}, "log10_chance_that_a_colliding_molecule_reacts_before_it_leaves": {"r²SCAN+rVV10": [-36.8, -31.3, -27.5, -24.8], "rev-vdW-DF2": [-41.1, -34.8, -30.5, -27.3], "optB88-vdW": [-37.9, -32.2, -28.3, -25.4], "spread": [4.3, 3.5, 3.0, 2.5]}, "log10_rate_per_site_per_second": {"r²SCAN+rVV10": [-32.4, -27.0, -23.2, -20.5], "rev-vdW-DF2": [-36.8, -30.5, -26.2, -23.1], "optB88-vdW": [-33.6, -27.9, -24.0, -21.2], "spread": [4.4, 3.5, 3.0, 2.6]}}]}, "run_times": ["placing of the adsorbate's starts, by geometry alone: 6 s on 4 vCPUs (AMD EPYC).", "relaxations with a learned potential, and not DFT, 2 runs (130 atoms): 2 to 36 s each on one shared H100.", "anneals by molecular dynamics, and relaxations with a learned potential, and not DFT, 2 runs (116 to 130 atoms): 25 to 40 s each on one shared H100.", "search for poses with the learned potential PET-MAD-S 1.6.0 and D3 (130 atoms): 1,574 s on 16 vCPUs (AMD EPYC).", "r²SCAN+rVV10 relaxation, with the learned potential PET-MAD choosing the steps, 10 runs (108 to 130 atoms): 150 to 1,428 s each on 16 vCPUs (AMD EPYC, Intel Xeon).", "r²SCAN+rVV10 single point, with a search for lower electronic states, 6 runs (108 to 130 atoms): 814 to 2,561 s each on 16 vCPUs (AMD EPYC, Intel Xeon).", "r²SCAN+rVV10 relaxation of a molecule in the DFT code, with the learned potential PET-MAD choosing the steps, 2 runs (14 to 22 atoms): 26 to 38 s each on 8 vCPUs (AMD EPYC).", "r²SCAN+rVV10 single point of a molecule in the DFT code, with a search for lower electronic states, 2 runs (14 to 22 atoms): 35 to 38 s each on 8 vCPUs (AMD EPYC).", "search for the step's paths with the learned potential PET-MAD and D3(BJ) (130 atoms): 3,973 s on 16 vCPUs (Intel Xeon).", "r²SCAN+rVV10 search for saddles and their ends in the DFT code, with the learned potential PET-MAD choosing the steps (130 atoms): 3,410 s on 32 vCPUs (Intel Xeon).", "search for the lowest product with the learned potential PET-MAD and D3(BJ) (130 atoms): 336 s on 16 vCPUs (AMD EPYC).", "r²SCAN+rVV10 search near a path's top in the DFT code, with the learned potential PET-MAD choosing the steps (130 atoms): 7,684 s on 16 vCPUs (Intel Xeon).", "rev-vdW-DF2 single point, with a search for lower electronic states (130 atoms): 242 s on 32 vCPUs (AMD EPYC).", "optB88-vdW single point, with a search for lower electronic states (130 atoms): 267 s on 32 vCPUs (AMD EPYC).", "RPBE single point, with a search for lower electronic states (130 atoms): 435 s on 32 vCPUs (Intel Xeon).", "rev-vdW-DF2 single point of a molecule in the DFT code, with a search for lower electronic states, 2 runs (14 to 22 atoms): 20 to 26 s each on 8 vCPUs (AMD EPYC).", "optB88-vdW single point of a molecule in the DFT code, with a search for lower electronic states, 2 runs (14 to 22 atoms): 22 to 27 s each on 8 vCPUs (AMD EPYC).", "RPBE single point of a molecule in the DFT code, with a search for lower electronic states, 2 runs (14 to 22 atoms): 11 to 15 s each on 8 vCPUs (AMD EPYC).", "rev-vdW-DF2 single point, with a search for lower electronic states, 3 runs (108 to 130 atoms): 376 to 959 s each on 16 vCPUs (AMD EPYC, Intel Xeon).", "optB88-vdW single point, with a search for lower electronic states, 3 runs (108 to 130 atoms): 308 to 820 s each on 16 vCPUs (AMD EPYC, Intel Xeon).", "RPBE single point, with a search for lower electronic states, 3 runs (108 to 130 atoms): 426 to 744 s each on 16 vCPUs (AMD EPYC, Intel Xeon).", "r²SCAN+rVV10 force constants by finite differences in the DFT code, 7 runs (108 to 130 atoms): 876 to 16,009 s each on 16 vCPUs (AMD EPYC, Intel Xeon).", "r²SCAN+rVV10 force constants by finite differences in the DFT code, 2 runs (14 to 22 atoms): 380 to 1,966 s each on 8 vCPUs (AMD EPYC)."]}